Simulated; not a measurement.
{"formula": "Ga2O3", "space_group": "C2/m", "property": "a dopant's or impurity's charge states, levels and formation energy", "of": {"defect": "Au on Ga's site", "site": ["Ga", "4i", 0.3413, 0, 0.1856]}, "series": ["Guests on Ga's site in Ga2O3 (C2/m)", "Au on Ga's site in different crystals"], "results": {"r²SCAN": {"method": {"name": "r²SCAN supercell at one k-point, searched from several starting structures in PBEsol, corrected for its size, and set against HSE06's band edges, with the energies of the states that are stable or nearly so from a larger supercell of 160 atoms", "program": "VASP 6.6.1 for the supercells and the alignment of the band edges, and our DFT code for the host's permittivities, gap in HSE06 and competing phases, with our own scripts for the search, the relaxations and the size correction", "known_error": "As it's run here, against 33 measured levels of 4d and 5d metals on a site (21 in Si or Ge), this method was 0.18 eV off on average, or 14% of the gap (35% at worst), and mostly too high, where guessing mid-gap is 26% off. Any that it didn't find in the gap (5) count as at its edge. That passed our mark. The tests of the method as it's run here weren't blind: the calculation, and our rules for which values count, were refined after results on those cases had been seen, though nothing was fitted to them. Formation energies were checked only for 8 interstitial 3d metals in Si, and were 0.43 eV (16%) from measured ones on average, and mostly too low.", "formation_energies": "They are VASP's, all lowered by 0.09 eV, which is our DFT code's difference from it on single points at a charge of +1, each with its own elements. That is because VASP's PAW files here are lighter."}, "values": {"host_band_gap_in_HSE06_eV": 4.2, "stable_charges": [2, 1, 0, -1, -2], "transition_levels": [{"charges": "+2/+1", "above_valence_band_eV": 1.46, "below_conduction_band_eV": 2.73}, {"charges": "+1/0", "above_valence_band_eV": 2.26, "below_conduction_band_eV": 1.93}, {"charges": "0/-1", "above_valence_band_eV": 3.27, "below_conduction_band_eV": 0.92}, {"charges": "-1/-2", "above_valence_band_eV": 3.57, "below_conduction_band_eV": 0.63}], "formation_energy_with_fermi_level_at_valence_band_top_eV": {"+2": -0.58, "+1": 0.88, "0": 3.14, "-1": 6.42, "-2": 9.98}, "formation_energy_with_fermi_level_in_mid_gap_eV": 2.98, "growth_for_these_energies": {"favours_the_defect": "most", "chemical_potentials_from_elements_at_0_K_eV": {"Au": 0.0, "Ga": -3.57}, "in_equilibrium_with": ["elemental Au", "O₂ gas at 1000 K and 1 bar"]}, "unpaired_electrons": {"+2": 0, "+1": 1, "0": null, "-1": 1, "-2": 0}, "capture_of_a_carrier": {"charge_before": 0, "captures": "hole", "zero_phonon_line_eV": 2.26, "relaxation_energy_eV": 0.98, "mean_phonon_energy_meV": null, "huang_rhys_factor": null, "classical_barrier_to_nonradiative_capture_eV": 0.42, "emission_peak_if_radiative_eV": 1.28, "emission_width_at_300_K_eV": null}}, "bader_charges": {"method": "Bader's partition of r²SCAN's density in our DFT code, on VASP's structures and spins, in units of e. They are usually much smaller than formal charges.", "by_the_cell's_charge": {"+2": {"guest": 1.75, "atom_that_it_replaces": 2.03, "nearest_neighbours": [{"element": "O", "count": 6, "mean_charge": -1.09, "in_the_perfect_crystal": -1.33}]}, "+1": {"guest": 1.5, "atom_that_it_replaces": 2.03, "nearest_neighbours": [{"element": "O", "count": 6, "mean_charge": -1.15, "in_the_perfect_crystal": -1.33}]}, "0": {"guest": 1.26, "atom_that_it_replaces": 2.03, "nearest_neighbours": [{"element": "O", "count": 4, "mean_charge": -1.17, "in_the_perfect_crystal": -1.33}]}, "−1": {"guest": 0.91, "atom_that_it_replaces": 2.03, "nearest_neighbours": [{"element": "O", "count": 6, "mean_charge": -1.26, "in_the_perfect_crystal": -1.33}]}, "−2": {"guest": 0.42, "atom_that_it_replaces": 2.03, "nearest_neighbours": [{"element": "O", "count": 3, "mean_charge": -1.24, "in_the_perfect_crystal": -1.33}]}}}, "second_code": {"method": "Our DFT code repeated the stable states in r²SCAN as single points on VASP's structures and spins, with its own PAW files and its own energies of the elements. It then searched each for a lower electronic state, with the spin free and the atoms held. The structures, the band edges, any change in a larger supercell and any hydrogen-like estimate are taken from the first calculation, so those aren't checked.", "levels_above_valence_band": {"(+2/+1)": {"VASP_eV": 1.46, "dft_eV": 1.51, "difference_as_percent_of_the_gap": 1.2}, "(+1/0)": {"VASP_eV": 2.26, "dft_eV": 2.26, "difference_as_percent_of_the_gap": -0.1}, "(0/−1)": {"VASP_eV": 3.27, "dft_eV": 3.3, "difference_as_percent_of_the_gap": 0.6}, "(−1/−2)": {"VASP_eV": 3.57, "dft_eV": 3.57, "difference_as_percent_of_the_gap": 0.1}}, "formation_energy_from_the_elements_in_mid_gap": {"VASP_eV": 6.64, "dft_eV": 6.55, "difference_as_percent": -1.4}, "search_by_charge": {"+2": "It found no state more than 0.05 eV lower.", "+1": "It found no state more than 0.05 eV lower.", "0": "It found no state more than 0.05 eV lower.", "−1": "It found no state more than 0.05 eV lower.", "−2": "It found no state more than 0.05 eV lower."}}, "g0w0": {"method": "Our DFT code ran G₀W₀ from r²SCAN, without spin–orbit coupling, on the host's own cell, with a k-mesh of 5×3×5, and on the defect's closed shells, with the supercell's 80 sites and one k-point. A closed shell's quasiparticle gives the level with the atoms held, and our own code corrects that for the cell's size, taking its charge as a point. VASP's energy of the relaxation that follows is added where an electron leaves, and subtracted where one arrives. A level that takes several electrons at once is the mean of its steps. These levels weren't converged in the cell's size or checked against measurements, and a d or f level can depend strongly on the functional from which G₀W₀ starts.", "host's_gap_eV": 4.91, "levels": {"(+2/+1)": {"r²SCAN's_level_as_percent_of_HSE06's_gap": 35, "no_value_in_G₀W₀": "A run gave no result."}, "(+1/0)": {"r²SCAN's_level_as_percent_of_HSE06's_gap": 54, "G₀W₀'s_level_above_its_valence_band_eV": 2.28, "as_percent_of_its_gap": 46, "steps": [{"from_charge": 0, "to_charge": 1, "G₀W₀'s_level_with_the_atoms_held_eV": 1.24, "r²SCAN's_relaxation_energy_eV": 0.98, "change_in_a_larger_supercell_eV": 0.05}]}, "(0/−1)": {"r²SCAN's_level_as_percent_of_HSE06's_gap": 78, "G₀W₀'s_level_above_its_valence_band_eV": 3.37, "as_percent_of_its_gap": 69, "steps": [{"from_charge": 0, "to_charge": -1, "G₀W₀'s_level_with_the_atoms_held_eV": 4.5, "r²SCAN's_relaxation_energy_eV": 1.09, "change_in_a_larger_supercell_eV": -0.04}]}, "(−1/−2)": {"r²SCAN's_level_as_percent_of_HSE06's_gap": 85, "G₀W₀'s_level_above_its_valence_band_eV": 3.71, "as_percent_of_its_gap": 76, "steps": [{"from_charge": -2, "to_charge": -1, "G₀W₀'s_level_with_the_atoms_held_eV": 2.23, "r²SCAN's_relaxation_energy_eV": 1.53, "change_in_a_larger_supercell_eV": -0.05}]}}}}, "HSE06": {"method": {"name": "HSE06 supercell at one k-point, with the atoms relaxed from where r²SCAN left them after a search in PBEsol, and corrected for its size, with r²SCAN's changes of energy in a larger supercell of 160 atoms", "program": "Our DFT code, after the semilocal runs in VASP 6.6.1, with our own scripts for the search, the relaxations and the size correction", "known_error": "As it's run here, against 33 measured levels of 4d and 5d metals on a site (21 in Si or Ge), this method was 0.12 eV off on average, or 10% of the gap (32% at worst), and mostly too high, where guessing mid-gap is 26% off. Any that it didn't find in the gap (6) count as at its edge. That passed our mark. The tests of the method as it's run here weren't blind: the calculation, and our rules for which values count, were refined after results on those cases had been seen, though nothing was fitted to them."}, "values": {"host_band_gap_eV": 4.21, "stable_charges": [2, 1, 0, -1, -2], "transition_levels": [{"charges": "+2/+1", "above_valence_band_eV": 1.37, "below_conduction_band_eV": 2.84}, {"charges": "+1/0", "above_valence_band_eV": 2.01, "below_conduction_band_eV": 2.2}, {"charges": "0/-1", "above_valence_band_eV": 3.24, "below_conduction_band_eV": 0.97}, {"charges": "-1/-2", "above_valence_band_eV": 3.61, "below_conduction_band_eV": 0.6}], "capture_of_a_carrier": {"charge_before": 1, "captures": "electron", "zero_phonon_line_eV": 2.2, "relaxation_energy_eV": 1.23, "mean_phonon_energy_meV": 63, "huang_rhys_factor": 19.6, "classical_barrier_to_nonradiative_capture_eV": 0.19, "emission_peak_if_radiative_eV": 0.96, "emission_width_at_300_K_eV": 0.72}}}, "DD-RSH-CAM": {"method": {"name": "DD-RSH-CAM supercell at one k-point, with the atoms relaxed from where r²SCAN left them after a search in PBEsol, and corrected for its size, with r²SCAN's changes of energy in a larger supercell of 160 atoms", "program": "Our DFT code, after the semilocal runs in VASP 6.6.1, with our own scripts for the search, the relaxations and the size correction", "known_error": "As it's run here, against 31 measured levels of 4d and 5d metals on a site (21 in Si or Ge), this method was 0.17 eV off on average, or 13% of the gap (32% at worst), and mostly too high, where guessing mid-gap is 25% off. Any that it didn't find in the gap (6) count as at its edge. That passed our mark. It gave no value for 2 more. The tests of the method as it's run here weren't blind: the calculation, and our rules for which values count, were refined after results on those cases had been seen, though nothing was fitted to them."}, "values": {"host_band_gap_eV": 5.72, "stable_charges": [2, 1, 0, -1, -2], "transition_levels": [{"charges": "+2/+1", "above_valence_band_eV": 2.13, "below_conduction_band_eV": 3.6}, {"charges": "+1/0", "above_valence_band_eV": 2.83, "below_conduction_band_eV": 2.89}, {"charges": "0/-1", "above_valence_band_eV": 4.0, "below_conduction_band_eV": 1.72}, {"charges": "-1/-2", "above_valence_band_eV": 4.75, "below_conduction_band_eV": 0.97}], "capture_of_a_carrier": {"charge_before": 1, "captures": "electron", "zero_phonon_line_eV": 2.89, "relaxation_energy_eV": 1.29, "mean_phonon_energy_meV": 65, "huang_rhys_factor": 19.8, "classical_barrier_to_nonradiative_capture_eV": 0.5, "emission_peak_if_radiative_eV": 1.6, "emission_width_at_300_K_eV": 0.74}}}}, "agreement": "The functionals r²SCAN, HSE06 and DD-RSH-CAM agree that this defect can turn positive (a donor level) or negative (an acceptor level), and that it is stable at a charge of +2, +1, 0, −1 and −2. A level counts here however deep it is, and needn't dope the crystal. Of the levels that can be compared, (0/−1) differs most: r²SCAN, HSE06 and DD-RSH-CAM put it 78%, 77% and 70% of the way up their gaps, and differ by 8% of the gap. These results aren't independent: the hybrids start from r²SCAN's structures and spins, or from each other's, and try no other charge, and r²SCAN takes HSE06's band edges.", "formation_energy_from_the_elements_in_mid_gap": {"about": "The guest comes from its element at 0 K, and any atom that it replaces returns to its own, so no compound limits their chemical potentials. The Fermi level is in the middle of HSE06's gap, and each method has its own lowest charge there. The elements have r²SCAN's structures and magnetic orders in each method, but for weak moments and moves worth under 0.05 eV, and any change that r²SCAN found in a larger supercell is added in each. Unless it's noted otherwise, the r²SCAN and rev-vdW-DF2 values are VASP's, shifted by our DFT code's difference from it on single points in r²SCAN. The HSE06 value comes from the same code and supercells as its levels, with no dispersion forces. The rev-vdW-DF2 value comes from single points in VASP on r²SCAN's structures and spins, at each charge within 0.5 eV of the lowest in r²SCAN. HSE06's and rev-vdW-DF2's formation energies haven't been checked against measurements. The charge in mid-gap is +1 in r²SCAN, 0 in HSE06, +1 in rev-vdW-DF2.", "r²SCAN": {"program": "VASP, shifted towards our DFT code", "charge": 1, "energy_eV": 6.55}, "HSE06": {"program": "our DFT code", "charge": 0, "energy_eV": 6.86, "by_charge_with_fermi_level_at_valence_band_top_eV": {"+2": 3.48, "+1": 4.85, "0": 6.86, "−1": 10.09, "−2": 13.7}}, "rev-vdW-DF2": {"program": "VASP, shifted towards our DFT code", "charge": 1, "energy_eV": 6.22}, "agreement": {"on_the_sign": "they agree", "spread_eV": 0.64, "spread_as_percent_of_the_mean_size": 10}}, "explaining_quantities": {"about": "These are for the first supercell, and the charges that came out stable, except those whose energy is only an estimate. Each functional relaxes from the last one's structure, and stops once it's predicted to gain under 8 meV more (16 in r²SCAN, after its first step), so distances may be a few hundredths of an Å off its own minimum, or still the last one's. One k-point can split bonds that should be equal, by as much as 6% for a soft centre in a narrow gap, and so a splitting of that size doesn't show a real distortion. A guest's move off its site may be false too. Orbitals are Kohn–Sham ones at the supercell's one k-point, which misses the band edges, and count from that functional's own valence-band top with no correction for the cell's charge, so they aren't transition levels. The nearest atoms needn't all be bonded.", "host_band_edges_on_r²SCAN's_structure_with_the_mean_potentials_aligned": {"r²SCAN": {"valence_band_top_eV": 0.0, "conduction_band_bottom_eV": 3.0}, "HSE06": {"valence_band_top_eV": -0.86, "conduction_band_bottom_eV": 3.34}}, "host_static_permittivity_in_r²SCAN_principal_values": [10.1, 10.5, 12.4], "r²SCAN": {"moments_and_shares": "within VASP's atomic spheres", "nearest_atoms_of_the_replaced_atom_Å": {"O": [1.94, 1.95, 1.95, 2.01, 2.07, 2.07]}, "by_charge": {"+2": {"nearest_atoms_Å": {"O": [1.99, 2.01, 2.01, 2.01, 2.02, 2.02]}, "guest_off_its_site_Å": 0.08, "largest_move_of_a_host_atom_Å": 0.09, "the_cell's_moment_μB": 0, "highest_filled_orbital": {"eV": -0.12, "percent_on_the_guest": 0}, "lowest_empty_orbital": {"eV": 1.39, "percent_on_the_guest": 42}}, "+1": {"nearest_atoms_Å": {"O": [2.0, 2.01, 2.03, 2.05, 2.21, 2.25]}, "guest_off_its_site_Å": 0.06, "largest_move_of_a_host_atom_Å": 0.25, "the_cell's_moment_μB": 1, "moment_on_the_guest_μB": 0.37, "highest_filled_orbital": {"eV": 0.74, "percent_on_the_guest": 38}, "lowest_empty_orbital": {"eV": 1.79, "percent_on_the_guest": 43}}, "0": {"is_settled": false, "nearest_atoms_Å": {"O": [2.0, 2.02, 2.03, 2.05, 2.49, 2.49]}, "guest_off_its_site_Å": 0.06, "largest_move_of_a_host_atom_Å": 0.58, "the_cell's_moment_μB": 0, "highest_filled_orbital": {"eV": 1.23, "percent_on_the_guest": 37}, "lowest_empty_orbital": {"eV": 2.51, "percent_on_the_guest": 50}}, "-1": {"nearest_atoms_Å": {"O": [2.09, 2.17, 2.17, 2.25, 2.47, 2.51]}, "guest_off_its_site_Å": 0.05, "largest_move_of_a_host_atom_Å": 0.62, "the_cell's_moment_μB": 1, "moment_on_the_guest_μB": 0.55, "highest_filled_orbital": {"eV": 1.97, "percent_on_the_guest": 51}, "lowest_empty_orbital": {"eV": 3.14, "percent_on_the_guest": 59}}, "-2": {"nearest_atoms_Å": {"O": [2.04, 2.04, 2.47, 2.54], "Ga": [2.61, 2.64]}, "guest_off_its_site_Å": 1.08, "largest_move_of_a_host_atom_Å": 0.56, "the_cell's_moment_μB": 0, "highest_filled_orbital": {"eV": 1.46, "percent_on_the_guest": 45}, "lowest_empty_orbital": {"eV": 3.99, "percent_on_the_guest": 6}}}}, "HSE06": {"moments_and_shares": "Hirshfeld's and Voronoi's, in our DFT code", "nearest_atoms_of_the_replaced_atom_Å": {"O": [1.94, 1.94, 1.94, 2.01, 2.08, 2.08]}, "by_charge": {"+2": {"nearest_atoms_Å": {"O": [1.98, 1.98, 1.98, 1.98, 2.01, 2.01]}, "guest_off_its_site_Å": 0.07, "largest_move_of_a_host_atom_Å": 0.1, "the_cell's_moment_μB": 0, "highest_filled_orbital": {"eV": -0.13, "percent_on_the_guest": 0}, "lowest_empty_orbital": {"eV": 2.81, "percent_on_the_guest": 37}}, "+1": {"nearest_atoms_Å": {"O": [1.98, 1.98, 2.0, 2.02, 2.19, 2.24]}, "guest_off_its_site_Å": 0.07, "largest_move_of_a_host_atom_Å": 0.23, "the_cell's_moment_μB": 1, "moment_on_the_guest_μB": 0.39, "highest_filled_orbital": {"eV": 0.83, "percent_on_the_guest": 32}, "lowest_empty_orbital": {"eV": 3.07, "percent_on_the_guest": 38}}, "0": {"nearest_atoms_Å": {"O": [1.98, 1.99, 1.99, 2.03, 2.49, 2.49]}, "guest_off_its_site_Å": 0.06, "largest_move_of_a_host_atom_Å": 0.57, "the_cell's_moment_μB": 0, "highest_filled_orbital": {"eV": 1.27, "percent_on_the_guest": 29}, "lowest_empty_orbital": {"eV": 4.17, "percent_on_the_guest": 45}}, "-1": {"nearest_atoms_Å": {"O": [2.08, 2.15, 2.15, 2.23, 2.44, 2.5]}, "guest_off_its_site_Å": 0.04, "largest_move_of_a_host_atom_Å": 0.58, "the_cell's_moment_μB": 1, "moment_on_the_guest_μB": 0.57, "highest_filled_orbital": {"eV": 2.14, "percent_on_the_guest": 43}, "lowest_empty_orbital": {"eV": 4.69, "percent_on_the_guest": 51}}, "-2": {"nearest_atoms_Å": {"O": [2.02, 2.03, 2.47, 2.55], "Ga": [2.64, 2.67]}, "guest_off_its_site_Å": 1.05, "largest_move_of_a_host_atom_Å": 0.53, "the_cell's_moment_μB": 0, "highest_filled_orbital": {"eV": 1.84, "percent_on_the_guest": 43}, "lowest_empty_orbital": {"eV": 5.22, "percent_on_the_guest": 3}}}}, "DD-RSH-CAM": {"moments_and_shares": "Hirshfeld's and Voronoi's, in our DFT code", "nearest_atoms_of_the_replaced_atom_Å": {"O": [1.94, 1.94, 1.94, 2.01, 2.08, 2.08]}, "by_charge": {"+2": {"nearest_atoms_Å": {"O": [1.95, 1.96, 1.96, 1.96, 1.99, 1.99]}, "guest_off_its_site_Å": 0.07, "largest_move_of_a_host_atom_Å": 0.1, "the_cell's_moment_μB": 0, "highest_filled_orbital": {"eV": -0.14, "percent_on_the_guest": 0}, "lowest_empty_orbital": {"eV": 4.55, "percent_on_the_guest": 38}}, "+1": {"nearest_atoms_Å": {"O": [1.97, 1.97, 1.98, 2.01, 2.19, 2.25]}, "guest_off_its_site_Å": 0.06, "largest_move_of_a_host_atom_Å": 0.24, "the_cell's_moment_μB": 1, "moment_on_the_guest_μB": 0.38, "highest_filled_orbital": {"eV": 0.68, "percent_on_the_guest": 30}, "lowest_empty_orbital": {"eV": 4.74, "percent_on_the_guest": 38}}, "0": {"nearest_atoms_Å": {"O": [1.97, 1.99, 1.99, 2.02, 2.49, 2.49]}, "guest_off_its_site_Å": 0.06, "largest_move_of_a_host_atom_Å": 0.58, "the_cell's_moment_μB": 0, "highest_filled_orbital": {"eV": 1.28, "percent_on_the_guest": 27}, "lowest_empty_orbital": {"eV": 5.9, "percent_on_the_guest": 45}}, "-1": {"nearest_atoms_Å": {"O": [2.09, 2.14, 2.15, 2.23, 2.43, 2.5]}, "guest_off_its_site_Å": 0.04, "largest_move_of_a_host_atom_Å": 0.58, "the_cell's_moment_μB": 1, "moment_on_the_guest_μB": 0.6, "highest_filled_orbital": {"eV": 1.98, "percent_on_the_guest": 40}, "lowest_empty_orbital": {"eV": 6.52, "percent_on_the_guest": 40}}, "-2": {"nearest_atoms_Å": {"O": [2.04, 2.03, 2.48, 2.57], "Ga": [2.67, 2.69]}, "guest_off_its_site_Å": 1.03, "largest_move_of_a_host_atom_Å": 0.54, "the_cell's_moment_μB": 0, "highest_filled_orbital": {"eV": 2.16, "percent_on_the_guest": 46}, "lowest_empty_orbital": {"eV": 6.78, "percent_on_the_guest": 3}}}}}, "structure": {"host": {"relaxed_in": "r²SCAN", "relaxed_by": "our DFT code", "cell": {"a": 12.256, "b": 3.04, "c": 5.809, "beta": 103.81}, "sites": [["Ga", "4i", 0.0905, 0, 0.2948], ["Ga", "4i", 0.3413, 0, 0.1856], ["O", "4i", 0.1642, 0, 0.6091], ["O", "4i", 0.1733, 0, 0.0635], ["O", "4i", 0.4963, 0, 0.7562]], "starting_structure": "a measured one from the Crystallography Open Database"}, "defect_in_r²SCAN": {"supercell_vectors_Å": [[7.517, 1.52, -5.638], [-6.128, 7.599, -0.002], [4.74, 7.599, 5.643]], "the_16_nearest_atoms_from_the_guest_by_charge_Å": {"+2": [["O", 1.93, 0.0, 0.49], ["O", -1.92, 0.0, -0.57], ["O", -0.37, -1.54, 1.24], ["O", -0.37, 1.54, 1.24], ["O", 0.16, -1.53, -1.31], ["O", 0.15, 1.53, -1.31], ["Ga", -0.02, -3.13, 0.07], ["Ga", -0.02, 3.13, 0.08], ["Ga", -1.79, -1.56, -2.07], ["Ga", -1.79, 1.57, -2.06], ["O", 2.47, 0.0, -2.28], ["Ga", -3.31, 0.0, 0.76], ["Ga", 2.93, -1.57, 0.72], ["Ga", 2.93, 1.57, 0.72], ["Ga", 1.52, 1.51, -2.66], ["O", -1.39, 0.01, -3.13]], "+1": [["O", 1.95, 0.0, 0.47], ["O", -1.91, 0.02, -0.62], ["O", -0.37, 1.58, 1.21], ["O", 0.16, -1.55, -1.33], ["O", -0.5, -1.71, 1.31], ["O", 0.14, 1.71, -1.45], ["Ga", 0.0, 3.12, 0.01], ["Ga", -0.03, -3.12, 0.07], ["Ga", -1.76, -1.55, -2.08], ["Ga", -1.74, 1.58, -2.09], ["Ga", -3.27, 0.01, 0.72], ["O", 2.47, 0.04, -2.3], ["Ga", 0.12, 1.52, 3.02], ["Ga", 2.93, -1.56, 0.7], ["Ga", 2.93, 1.57, 0.69], ["Ga", 0.11, -1.55, 3.04]], "0, not settled": [["O", 1.94, 0.01, 0.49], ["O", -0.37, 1.6, 1.17], ["O", -1.92, 0.04, -0.65], ["O", 0.14, -1.57, -1.32], ["O", 0.1, 1.92, -1.58], ["O", -0.73, -1.93, 1.4], ["Ga", -0.02, 3.12, -0.04], ["Ga", -0.08, -3.12, 0.11], ["Ga", -1.76, -1.54, -2.08], ["Ga", -1.73, 1.61, -2.11], ["Ga", -3.24, 0.02, 0.7], ["O", 2.42, 0.07, -2.28], ["Ga", 0.09, 1.5, 2.97], ["Ga", 2.9, -1.55, 0.71], ["Ga", 2.9, 1.58, 0.67], ["O", 1.05, -0.05, 3.2]], "-1": [["O", 2.05, 0.02, 0.42], ["O", -2.01, 0.03, -0.81], ["O", -0.52, 1.75, 1.18], ["O", 0.11, -1.68, -1.48], ["O", -0.76, -1.96, 1.31], ["O", 0.09, 1.9, -1.64], ["Ga", -0.07, -3.09, -0.02], ["Ga", -0.04, 3.1, -0.09], ["Ga", -1.75, -1.52, -2.14], ["Ga", -1.74, 1.57, -2.16], ["Ga", 0.07, 1.53, 2.88], ["Ga", 0.02, -1.56, 2.88], ["O", 1.04, -0.03, 3.11], ["Ga", -3.24, 0.02, 0.58], ["Ga", 2.93, -1.55, 0.63], ["Ga", 2.93, 1.58, 0.6]], "-2": [["O", -0.05, 2.01, 0.38], ["O", -0.02, -2.0, 0.4], ["O", -1.61, -0.01, -1.87], ["O", 2.49, 0.0, -0.51], ["Ga", 0.67, 1.5, 2.02], ["Ga", 0.68, -1.51, 2.05], ["Ga", -2.65, 0.0, -0.34], ["O", -2.43, 0.0, 1.51], ["O", 1.71, 0.0, 2.41], ["O", 0.67, -1.7, -2.37], ["O", 0.68, 1.7, -2.39], ["Ga", 0.59, -3.09, -1.01], ["Ga", 0.57, 3.09, -1.04], ["Ga", -1.13, 1.5, -3.03], ["Ga", -1.14, -1.52, -3.02], ["O", -0.7, -1.48, 3.32]]}}}, "notes": {"on all the methods": ["Charges from +2 to −2 were calculated, in a supercell of 80 atoms whose images lie 9.5 Å apart. There, at one mean-value k-point, away from Γ, VASP relaxed 99 defect structures with PBEsol, and then, with r²SCAN, the best at each charge that the defect held. A relaxation stops, often at its first step in the second functional, once it is predicted to gain under 4 meV more in the first or 8 meV in the second (16 after its first step), and that gain is counted. One that runs out of steps may have up to 50 meV left. The size correction (after Kumagai and Oba) uses a static permittivity of 10.1 to 12.5 by axis. Of the structures in PBEsol, 28 began from random distortions on the reported site, at charges of +2, +1, 0, −1 and −2. Where PBEsol left other forms near the best there, the lowest few were relaxed in r²SCAN too. Last, four in PBEsol began from the best structure of a nearby charge. That stage found no clearly lower state that is counted. Each of two sites of Ga had its own search through the charges. The numbers here are for the site Ga2, on which the defect costs least in r²SCAN, to within 0.1 eV, in mid-gap.", "The levels on the other site are only for information, and are from r²SCAN's energies in the first supercell, counted from HSE06's valence-band top. On Ga1 it costs 0.79 eV more in mid-gap, and has (+2/+1) at 0.77 eV; (+1/0) at 1.55 eV; (0/−1) at 2.98 eV; (−1/−2) at 3.24 eV.", "An electron that might trap itself beside it wasn't sought.", "Only the nearest neighbours are listed, so longer bonds may be left out.", "An element's sites are numbered in the order in which the structure lists them.", "Every value leaves out spin–orbit coupling, which in r²SCAN hardly changes the host's gap. It is strong in the 5d shell of Au, so any level or spin that involves that shell is less sure.", "The host was relaxed with its symmetry kept. On a coarser k-mesh that both codes took, VASP's gap with the supercell's PAW files differs from our DFT code's in HSE06 by −0.022 eV (−0.5%), and in DD-RSH-CAM by −0.020 eV (−0.4%).", "DD-RSH-CAM's share of exact exchange comes from the electronic permittivity in r²SCAN, and wasn't made self-consistent. Fitted to the screening in the random-phase approximation on r²SCAN's bands, its inverse range is 1.48 Å⁻¹.", "The search can still miss a lower structure. In 91 settled defects of a random sample, twelve further random starting structures at each charge that they held lowered the least energy at some Fermi level by over 0.1 eV in 11, in r²SCAN's first supercell. The median of those falls was 0.4 eV (17% of the gap), and the largest 1.9 eV. Counting unstable charges too, 27 of 424 states fell by over 0.1 eV. This record's values include no such further random structures.", "To scale any error here, 0.1 eV is 2.4% of this crystal's gap in HSE06. The tests and other runs of ours that the methods' notes cite mostly used earlier builds of the programs."], "on r²SCAN": ["Aligned by the mean electrostatic potential, HSE06's valence-band top lies 0.86 eV below r²SCAN's, and its conduction-band bottom 0.34 eV above r²SCAN's, whose gap is 3.00 eV with the supercell's settings. Unless it is said below, a deep level stays put while those edges move, so its depth changes by that edge's shift.", "With r²SCAN, VASP also relaxed the states that are stable or nearly so in a larger supercell, of 160 atoms whose images lie 12.2 Å apart, and corrected them likewise. That changed their energies by −0.02 eV at +2, −0.01 eV at +1, +0.04 eV at 0, +0.01 eV at −1 and −0.04 eV at −2. The results include those changes, while the structures and the relaxation that follows a capture are the first cell's. Any other charge takes the change of the nearest one that was repeated. Counting from the valence-band top, the first cell alone gave (+2/+1) at 1.45 eV; (+1/0) at 2.21 eV; (0/−1) at 3.31 eV; (−1/−2) at 3.62 eV.", "At a charge of 0, it has 4 O at 2.00 to 2.05 Å, where Ga had 6 O at 1.94 to 2.08 Å (of which 2 O are now 2.49 Å away). At a charge of −1, with one unpaired electron and 55% of the atoms' spin on one Au, it has 6 O at 2.09 to 2.51 Å, where Ga had 6 O at 1.94 to 2.08 Å. At a charge of +1, with one unpaired electron and 84% of the atoms' spin on one Au and two O, it has 6 O at 2.00 to 2.25 Å, where Ga had 6 O at 1.94 to 2.08 Å. At a charge of +2, it has 6 O at 1.99 to 2.02 Å, where Ga had 6 O at 1.94 to 2.08 Å. At a charge of −2, it has 3 O at 2.04 to 2.47 Å, where Ga had 6 O at 1.94 to 2.08 Å (of which 3 O are now 2.54 to 3.01 Å away), and lies 1.1 Å off the site.", "At a charge of 0 the defect can capture a hole from the valence-band top, which frees 2.26 eV. The atoms then move, by 2.5 amu^½ Å in mass-weighted distance, and give 0.98 eV to phonons, so the emission peaks at 1.28 eV. Of that relaxation, 0.31 eV is the correction for the cell's size, mostly for the ions' polarisation beyond it. The motion and its forces are only those within the cell. The two states' parabolas cross 0.42 eV up, which is the classical barrier to capture without light. Any error in HSE06's gap passes into these energies. With the atoms held, the captured hole's level lies near its band as the supercell's own run has that, which needn't be at the edge from which these energies count. So it may be mixed with that band's states, which would weaken the forces, and the phonons' energy, the Huang–Rhys factor and any emission's width aren't settled. This isn't the light of a transition within Au's own d or f shells, which wasn't calculated. The hole is taken from its band's edge, though by this method it first traps itself in this crystal, by 0.68 eV, which would lower the zero-phonon line by as much. In our tests of an earlier version of this method in GaN, emission peaks were 0.15 to 0.9 eV too low, or 4 to 26% of its gap.", "At a charge of +2 at least one starting structure didn't settle, or moved atoms too far out for this cell, and is left out. Where Au has a partly filled d or f shell, its levels are less sure, since r²SCAN misplaces such a shell. The spin isn't settled, since in the first supercell, with two unpaired electrons the charge of 0 lies only about 0.07 eV higher than with none.", "O₂ is taken as no richer than at 1000 K and 1 bar, and all else is at 0 K. With the Fermi level less than 0.29 eV above the valence-band top its energy is below zero, so it would form until it had pushed the Fermi level back.", "HSE06 often makes so wide a gap too narrow, by a few tenths of an eV or, in the widest, by over 2 eV, so levels may lie further from one edge or both than is given, and one just inside the true gap may be missed. The edges' error also passes into the formation energies of charged states, and of those with a shallow or localised carrier.", "The chemical potentials rest on energies at 0 K in r²SCAN, by our DFT code, of the elements, the host and any competing phases, each relaxed within its symmetry and searched for lower magnetic states in small cells. Those phases were picked from lists of known and predicted crystals by earlier calculations and learned potentials' estimates, so one may have been missed. Unmeasured cells that seem to be only the host with a little of the guest weren't counted."], "on HSE06": ["Our DFT code then relaxed the perfect cell and six of the defect's structures in HSE06, on the same lattice. The perfect cell's atoms moved by up to 0.02 Å, which gained 0.03 eV, and the defect's structures were given the same moves beforehand. The valence-band top and the gap of 4.21 eV are HSE06's by our DFT code for the crystal's own cell, whose atoms were relaxed likewise, but on a k-mesh and with its symmetry kept. That widened the gap by 0.01 eV.", "At each structure's end our DFT code searched for a lower electronic state, with the net spin free. The atoms were held in that search, so it can miss a state that is lower only once they have moved. For the states that count it found none more than 0.03 eV lower.", "With r²SCAN, VASP also relaxed the states that are stable or nearly so in a larger supercell, of 160 atoms whose images lie 12.2 Å apart, and corrected them likewise. That changed their energies by −0.02 eV at +2, −0.01 eV at +1, +0.04 eV at 0, +0.01 eV at −1 and −0.04 eV at −2. HSE06 wasn't run in that cell, and its energies at those charges are given the same changes. Any other charge takes the change of the nearest one that was repeated.", "As the Fermi level rises through the gap, the defect's charge goes from +2 to +1, then 0, then −1, then −2. (+2/+1) lies 1.37 eV above the valence-band top and 2.84 eV below the conduction-band bottom. (+1/0) lies 2.01 eV above the valence-band top and 2.20 eV below the conduction-band bottom. (0/−1) lies 3.24 eV above the valence-band top and 0.97 eV below the conduction-band bottom. (−1/−2) lies 3.61 eV above the valence-band top and 0.60 eV below the conduction-band bottom.", "Counting from the valence-band top, the study from r²SCAN's energies, in HSE06's gap of 4.20 eV on r²SCAN's structure, has (+2/+1) at 1.46 eV; (+1/0) at 2.26 eV; (0/−1) at 3.27 eV; (−1/−2) at 3.57 eV.", "At a charge of 0, it has 4 O at 1.98 to 2.03 Å, where Ga had 6 O at 1.94 to 2.08 Å (of which 2 O are now 2.49 Å away). At a charge of +1, with one unpaired electron and 84% of the atoms' spin on one Au and two O, it has 6 O at 1.98 to 2.24 Å, where Ga had 6 O at 1.94 to 2.08 Å. At a charge of −1, with one unpaired electron and 55% of the atoms' spin on one Au, it has 6 O at 2.08 to 2.50 Å, where Ga had 6 O at 1.94 to 2.08 Å. At a charge of +2, it has 6 O at 1.98 to 2.01 Å, where Ga had 6 O at 1.94 to 2.08 Å. At a charge of −2, it has 2 O at 2.02 Å, where Ga had 6 O at 1.94 to 2.08 Å (of which 4 O are now 2.47 to 3.01 Å away), and lies 1.0 Å off the site.", "The defect's own relaxation in HSE06 gained 0.08 eV at +2, 0.05 eV at +1, 0.05 eV at 0, 0.04 eV at −1 and 0.06 eV at −2.", "At a charge of +1 the defect can capture an electron from the conduction-band bottom, which frees 2.20 eV. The atoms then move, by 2.5 amu^½ Å in mass-weighted distance, and give 1.23 eV to phonons, so the emission peaks at 0.96 eV. Of that relaxation, 0.35 eV is the correction for the cell's size, mostly for the ions' polarisation beyond it. The motion and its forces are only those within the cell. By the forces that set off that motion, the phonons' mean energy is 63 meV, and so the Huang–Rhys factor is 20. That makes the band 0.66 eV wide at half its height in the cold, and 0.72 eV at 300 K. The two states' parabolas cross 0.19 eV up, which is the classical barrier to capture without light. Any error in HSE06's gap passes into these energies. Stiff modes rule the phonons' mean energy, so the Huang–Rhys factor is a lower bound. This isn't the light of a transition within Au's own d or f shells, which wasn't calculated. This hybrid's light, as it's calculated here, wasn't checked against measurement.", "At a charge of +2 at least one starting structure didn't settle, or moved atoms too far out for this cell, and is left out. Where Au has a partly filled d or f shell, its levels are less sure, since its starting structures and spins come from semilocal functionals, and a hybrid too can misplace such a shell.", "HSE06 often makes so wide a gap too narrow, by a few tenths of an eV or, in the widest, by over 2 eV, so levels may lie further from one edge or both than is given, and one just inside the true gap may be missed."], "on DD-RSH-CAM": ["Our DFT code then relaxed the perfect cell and six of the defect's structures in DD-RSH-CAM, on the same lattice. The perfect cell's atoms moved by up to 0.06 Å, which gained 0.18 eV, and the defect's structures were given the same moves beforehand. The valence-band top and the gap of 5.72 eV are DD-RSH-CAM's by our DFT code for the crystal's own cell, whose atoms were relaxed likewise, but on a k-mesh and with its symmetry kept. That widened the gap by 0.04 eV. DD-RSH-CAM's share of exact exchange falls from 100% at short range to 26% at long range, which is the inverse of the crystal's electronic permittivity, and is half way between at 0.3 Å.", "At each structure's end our DFT code searched for a lower electronic state, with the net spin free. The atoms were held in that search, so it can miss a state that is lower only once they have moved. For the states that count it found none more than 0.03 eV lower.", "With r²SCAN, VASP also relaxed the states that are stable or nearly so in a larger supercell, of 160 atoms whose images lie 12.2 Å apart, and corrected them likewise. That changed their energies by −0.02 eV at +2, −0.01 eV at +1, +0.04 eV at 0, +0.01 eV at −1 and −0.04 eV at −2. DD-RSH-CAM wasn't run in that cell, and its energies at those charges are given the same changes. Any other charge takes the change of the nearest one that was repeated.", "As the Fermi level rises through the gap, the defect's charge goes from +2 to +1, then 0, then −1, then −2. (+2/+1) lies 2.13 eV above the valence-band top and 3.60 eV below the conduction-band bottom. (+1/0) lies 2.83 eV above the valence-band top and 2.89 eV below the conduction-band bottom. (0/−1) lies 4.00 eV above the valence-band top and 1.72 eV below the conduction-band bottom. (−1/−2) lies 4.75 eV above the valence-band top and 0.97 eV below the conduction-band bottom.", "Counting from the valence-band top, the study from r²SCAN's energies, in HSE06's gap of 4.2 eV, has (+2/+1) at 1.46 eV; (+1/0) at 2.26 eV; (0/−1) at 3.27 eV; (−1/−2) at 3.57 eV. That puts (+2/+1) 2.73 eV, (+1/0) 1.93 eV, (0/−1) 0.92 eV and (−1/−2) 0.63 eV below HSE06's conduction-band bottom.", "At a charge of 0, it has 4 O at 1.97 to 2.02 Å, where Ga had 6 O at 1.93 to 2.08 Å (of which 2 O are now 2.49 Å away). At a charge of +1, with one unpaired electron and 86% of the atoms' spin on one Au and two O, it has 6 O at 1.97 to 2.25 Å, where Ga had 6 O at 1.93 to 2.08 Å. At a charge of −1, with one unpaired electron and 57% of the atoms' spin on one Au, it has 6 O at 2.09 to 2.50 Å, where Ga had 6 O at 1.93 to 2.08 Å. At a charge of +2, it has 6 O at 1.95 to 1.99 Å, where Ga had 6 O at 1.93 to 2.08 Å. At a charge of −2, it has 2 O at 2.03 Å, where Ga had 6 O at 1.93 to 2.08 Å (of which 4 O are now 2.48 to 3.04 Å away), and lies 1.0 Å off the site.", "The defect's own relaxation in DD-RSH-CAM gained 0.13 eV at +2, 0.08 eV at +1, 0.08 eV at 0, 0.06 eV at −1 and 0.15 eV at −2.", "At a charge of +1 the defect can capture an electron from the conduction-band bottom, which frees 2.89 eV. The atoms then move, by 2.4 amu^½ Å in mass-weighted distance, and give 1.29 eV to phonons, so the emission peaks at 1.60 eV. Of that relaxation, 0.36 eV is the correction for the cell's size, mostly for the ions' polarisation beyond it. The motion and its forces are only those within the cell. By the forces that set off that motion, the phonons' mean energy is 65 meV, and so the Huang–Rhys factor is 20. That makes the band 0.68 eV wide at half its height in the cold, and 0.74 eV at 300 K. The two states' parabolas cross 0.50 eV up, which is the classical barrier to capture without light. Any error in DD-RSH-CAM's gap passes into these energies. Stiff modes rule the phonons' mean energy, so the Huang–Rhys factor is a lower bound. This isn't the light of a transition within Au's own d or f shells, which wasn't calculated. This hybrid's light, as it's calculated here, wasn't checked against measurement.", "At a charge of +2 at least one starting structure didn't settle, or moved atoms too far out for this cell, and is left out. Where Au has a partly filled d or f shell, its levels are less sure, since its starting structures and spins come from semilocal functionals, and a hybrid too can misplace such a shell.", "In our tests on oxides of Zn, Cd or main-group metals, DD-RSH-CAM's gap was usually wider than the measured one, in nine of them by 0.7 eV on average. So this gap may be too wide, and levels may lie nearer one edge or both than is given.", "The search can miss holes that are trapped on separate anions, and the hybrid was given a further start for them only where its notes say so, on one choice of atoms. So a state with several holes may lie lower than any here, by some tenths of an eV or more, which would move or add levels on the valence band's side."]}, "run_times": ["HSE06 single point, with a search for lower states, in our DFT code (80 atoms): 228 s on 8 vCPUs (AMD EPYC).", "HSE06 relaxation, with a search for lower states, in our DFT code (80 atoms): 163 s on 8 vCPUs (AMD EPYC).", "HSE06 band edges of the host in our DFT code (10 atoms): 18 s on 16 vCPUs (AMD EPYC).", "HSE06 relaxation of the host's own cell in our DFT code (10 atoms): 97 s on 8 vCPUs (Intel Xeon).", "HSE06 band edges of the host in our DFT code (10 atoms): 29 s on 8 vCPUs (AMD EPYC).", "HSE06 relaxation, with a search for lower states, in our DFT code, 6 runs (80 atoms): 16 to 29 s each on one H100.", "DD-RSH-CAM single point, with a search for lower states, in our DFT code (80 atoms): 378 s on 8 vCPUs (AMD EPYC).", "DD-RSH-CAM relaxation, with a search for lower states, in our DFT code (80 atoms): 300 s on 8 vCPUs (AMD EPYC).", "DD-RSH-CAM band edges of the host in our DFT code (10 atoms): 24 s on 16 vCPUs (AMD EPYC).", "DD-RSH-CAM relaxation of the host's own cell in our DFT code (10 atoms): 240 s on 8 vCPUs (Intel Xeon).", "DD-RSH-CAM band edges of the host in our DFT code (10 atoms): 210 s on 8 vCPUs (Intel Xeon).", "DD-RSH-CAM relaxation, with a search for lower states, in our DFT code, 5 runs (80 atoms): 30 to 41 s each on one H100.", "DD-RSH-CAM relaxation, with a search for lower states, in our DFT code (80 atoms): 30 s on one H200.", "HSE06 single point, with a search for lower states, in our DFT code (80 atoms): 12 s on one H100.", "DD-RSH-CAM single point, with a search for lower states, in our DFT code (80 atoms): 15 s on one H100.", "HSE06 single point of a reference in our DFT code, 2 runs (1 to 4 atoms): 15 to 37 s each on 8 vCPUs (AMD EPYC).", "r²SCAN single point, with a search for lower states, in our DFT code, 6 runs (80 atoms): 55 to 110 s each on 8 vCPUs (AMD EPYC).", "r²SCAN single point of a reference in our DFT code, 2 runs (1 to 4 atoms): 4 to 7 s each on 8 vCPUs (AMD EPYC, Intel Xeon).", "G₀W₀ of the host in our DFT code (10 atoms): 16 s on 16 vCPUs (AMD EPYC).", "G₀W₀ of a doped supercell in our DFT code, 3 runs (80 atoms): 75 to 194 s each on 16 vCPUs (AMD EPYC)."]}